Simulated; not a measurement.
{"formula": "Ni2NbAl", "space_group": "Fm-3m", "property": "surface energy and work function", "of": {"face": "(1 1 1)", "termination": "half a plane of Al, with Ni at 0.86 Å beneath it as cut"}, "method": {"name": "r²SCAN on a slab", "program": "dft", "known_error": "In our r²SCAN tests, work functions were 0.2 eV too low on average and up to 0.7 (37 faces of 16 crystals), and five elements' mean surface energies within 21% of measurement; compounds' are untested."}, "notes": ["The slab has no spin, so any moment that Ni would take up at the face is left out.", "The surface stress is rough: in our test on one face of a metal, it went from 0.8 to 1.9 N/m with the mesh and the thickness.", "The cut leaves half of one plane on each side, and a face that ends in a whole plane can have very different values.", "The cut breaks 26.1 Ni–Al (2.58 Å), 19.6 Nb–Al (2.97 Å), 19.6 Ni–Ni (2.97 Å) and 13.1 Ni–Nb (2.58 Å) bonds per nm², for the two new faces together.", "The slab is bare and stoichiometric. A learned potential (PET-OMat) chose its cut and starting positions, from which r²SCAN relaxed it. A reconstruction may have been missed, and no other thickness was tried.", "The remaining notes are on the crystal's structure and ground state.", "A real form can lie above another if it is made at high pressure or temperature. DFT can also misrank two forms, as r²SCAN puts rutile above anatase, and hcp Co above bcc."], "values": {"surface_energy_J_per_m2": 2.22, "work_function_eV": 4.58, "tensile_surface_stress_averaged_over_directions_N_per_m": 1.7, "outer_atoms_move_out_from_slab_middle_A": {"Al": -0.24}}, "structure": {"cell": {"a": 5.948}, "sites": [["Ni", "8c", 0.25, 0.25, 0.25], ["Nb", "4a", 0, 0, 0], ["Al", "4b", 0.5, 0.5, 0.5]], "relaxed_in": "r²SCAN", "starting_structure": "a calculated one from the Materials Project", "slab": {"atoms": 40, "thickness_A": 17.2, "surface_cell": {"a": 4.21, "b": 7.28, "gamma": 90.0}}}, "ground_state": {"method": "r²SCAN", "program": "dft", "energy_above_hull_meV_per_atom": 19, "magnetic_order": "none"}, "notes_on_the_results": {"notes": ["Another cut of this face gives 2.39 J/m², as the mean of its two sides.", "The remaining notes are on the crystal's structure and ground state.", "The crystal lies 19 meV per atom above another structure of this formula, one from Alexandria in space group P6_3/mmc."]}, "run_times": {"this_property": ["The learned potential PET-OMat, first guess at the structure, which DFT may not use (4 atoms): 7 s on 4 vCPUs (Intel Xeon).", "The learned potential PET-OMat, screening and relaxations of candidate slabs, 3 runs (at most 112 atoms): from 33 s (1 face) to 81 s (7 faces) on 16 vCPUs (AMD EPYC), summing to 2.6 min.", "r²SCAN relaxation in a fixed cell, 5 runs (cell with vacuum): from 10 s (20 atoms, 81 k-points, 4 steps) to 47 s (40 atoms, 45 k-points, 5 steps) on 16 vCPUs (AMD EPYC), summing to 2.5 min.", "r²SCAN single point, 7 runs: from 13 s (20 atoms, 169 k-points, cell with vacuum) to 67 s (40 atoms, 91 k-points, cell with vacuum) on 16 vCPUs (AMD EPYC), summing to 4.1 min.", "r²SCAN single point, 3 runs (4 atoms): from 23 s (3,211 k-points) to 49 s (4,030 k-points) on 4 vCPUs (AMD EPYC), summing to 97 s.", "Together these used 2.6 vCPU-hours.", "These runs were for 5 cuts of its faces together."]}}